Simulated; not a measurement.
{"formula": "CsLaTe2", "space_group": "R-3m", "property": "refractive index and optical absorption", "method": {"name": "r²SCAN+rVV10 by independent particles, moved to HSE06's gap, without excitons, local fields, phonons or spin–orbit coupling", "program": "dft", "known_error": "In our tests on 54 crystals with direct gaps over 1.2 eV, it missed the refractive index measured below the gap by 3% on average, while Abbe numbers were about a quarter too high, and absorption near the edge was often only half the measured."}, "notes": ["r²SCAN+rVV10 misplaces the f levels of La, so the transitions from or to them are unreliable.", "The onsets share the error of HSE06's gap. In our tests on 150 semiconductors to which it gave 1 to 4 eV, HSE06 missed the measured gap by 0.3 eV on average, and was up to about 1 eV too narrow in ionic ones.", "Coordinates of k are in the reciprocal axes of the conventional cell.", "The remaining notes are on the crystal's structure and ground state.", "The gap in r²SCAN+rVV10 is typically 20 to 30% too narrow, by our tests.", "With spin–orbit coupling a gap in r²SCAN+rVV10 is usually too narrow, so it needn't be nearer the real one than the gap without."], "caution": "Some of these results are doubtful; see the notes after them.", "structure": {"cell": {"a": 4.729, "c": 26.561}, "sites": [["Cs", "3a", 0, 0, 0], ["La", "3b", 0, 0, 0.5], ["Te", "6c", 0, 0, 0.2329]], "relaxed_in": "r²SCAN+rVV10", "starting_structure": "a calculated one, made by putting other elements into a structure from the Materials Project or the Crystallography Open Database and relaxing it with the learned potential PET-OMat"}, "values": {"refractive_index_at_long_wavelengths": 2.39, "electronic_permittivity": 5.73, "refractive_index_at_589_nm": 2.66, "refractive_index_at_589_nm_by_polarisation": {"across c": 2.72, "along c": 2.53}, "birefringence_at_long_wavelengths": 0.113, "birefringence_at_589_nm": 0.192, "abbe_number": null, "onset_of_direct_absorption_at_1_per_μm_eV": 2.73, "onset_above_band_gap_eV": 0.52, "onset_of_direct_absorption_at_10_per_μm_eV": 2.83, "direct_absorption_at_589_nm_per_μm": 0, "efficiency_of_an_ideal_solar_cell_0.5_μm_thick_by_direct_absorption_percent": 6.3}, "ground_state": {"method": "r²SCAN+rVV10", "program": "dft", "energy_above_hull_meV_per_atom": 0, "magnetic_order": "none"}, "notes_on_the_results": {"notes": ["Every transition is moved up by 0.40 eV, which makes the least direct gap 2.73 eV, as in HSE06. The band gap in HSE06 is 2.21 eV, and without phonons nothing is absorbed between the two.", "The transition across r²SCAN+rVV10's least direct gap, at the zone-boundary point k = (0, 0.5, 1), is allowed: its Kane energy 2|p|²/m is 1.50 eV, as a mean over polarisations (2.3 across c and 0.00 along c). Another strong transition lies only 0.05 eV higher, and isn't counted.", "The polarisations' onsets lie close together: their spread, from where one reaches 1 per μm to where all do, is 0.03 eV.", "Up to 10 eV, the mean ε₂, smoothed by 0.1 eV, has peaks of 7.1 at 3.3 eV and 8.2 at 5.6 eV.", "The mean index rises by 0.3288 from 656 to 486 nm, for an Abbe number of 5.0, which doesn't count, since the crystal absorbs at or near those wavelengths.", "Sunlight (AM1.5G) offers 10.5 mA/cm² above the band gap of 2.21 eV, of which a film 500 nm thick on a mirror, with no reflection at its front, absorbs 3.6 by direct transitions. With only the radiative loss of a perfect absorber with that gap, a film's efficiency would be 6.3%. With so indirect a gap a real film also absorbs with a phonon's help, as silicon does, and could be far more efficient.", "Spin–orbit coupling, which is left out, narrows the least direct gap by 0.27 eV, and may move the onsets by as much. A solar cell's efficiency could be far from this one."]}, "run_times": {"this_property": ["HSE06 single point with band energies (4 atoms, 50 k-points, bands at 2 k-points): 11 s on 16 vCPUs (Intel Xeon).", "r²SCAN+rVV10 single point with independent-particle optics (4 atoms, 108 k-points, 67 bands, k·p interpolation between the k-points): 41 s on 4 vCPUs (Intel Xeon).", "r²SCAN+rVV10 single point with independent-particle optics (4 atoms, 108 k-points, 1 k-point for the optics, 22 empty bands): 13 s on 4 vCPUs (AMD EPYC).", "Together these used 6.5 vCPU-minutes."]}}